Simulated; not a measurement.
{"property": "capture of carriers at a defect's level", "host": "crystalline InGaZnO₄, with Ga and Zn ordered in rows", "formula": "InGaZnO4", "space_group": "P2/m", "defect": "Ga on a site of Zn next to N on a site of O", "symbol": "Ga_Zn–N_O", "level": "(+3/+2)", "lies_on": "site 3 of O's 4 kinds (2 Ga and 2 Zn at a mean 2.03 Å in the crystal)", "method": "Every value is calculated by DFT, and not measured, in our plane-wave PAW DFT code. Each is under its method's name: the screened hybrid HSE06; DD-r²SCAN, which is r²SCAN with a share of 1/ε∞ = 0.247 of unscreened exact exchange; the middle-range hybrid HISS; or plain r²SCAN, whose gap is too narrow. The cell has 168 sites, on r²SCAN's lattice, with one mean-value k-point and smooth cutoffs centred on 510 eV (HSE06 and HISS) and 540 eV (DD-r²SCAN and r²SCAN). Each charge's start came from a search of many sites, shapes and spins in r²SCAN and HSE06, on an earlier build. HSE06 relaxed those starts. To find two states that a downhill path joins, one charge's structure is then given the other charge and relaxed. Each method relaxed both states at those spins, and followed each along the line through the minima, with closed shells kept unpolarised. Lower electronic states were searched for at both minima's structures, and not at the other points. The points take a looser SCF tolerance than the default, which moved a test's energy by under 0.2 meV. Where the carrier leaves its orbital on the defect, the difference of the two curves is extended as a straight line. Levels have Kumagai and Oba's correction (Phys. Rev. B 89, 195205), and count from that method's own band edges. The ions beyond the cell are added, as a second vibration that a point charge displaces, to the relaxation energies, Huang–Rhys factors, light, barriers and cross-sections. Cross-sections follow Alkauskas, Yan and Van de Walle (Phys. Rev. B 90, 075202), on each method's anharmonic curves. All take HSE06's electron–phonon coupling with the bands within 26 meV of the edge, uncorrected for the cell's charge, and a point charge's Sommerfeld factor at HSE06's harmonic mean mass. That analysis is by our own code. There is no spin–orbit coupling, dispersion term, vibrational entropy or narrowing of the gap by vibrations.", "lab_check": {"result": "This kind missed most of the marks that were set before it was compared with measurements. Only its levels passed. The figures are HSE06's, mostly for Si, Ge and GaN, and no gate oxide or silicon nitride was checked.", "levels": "Passed in HSE06 and DD-r²SCAN, and missed in the other two. 55 of 57 were found, and missed by 0.13 eV on average (10% of the gap), and by up to 0.67. DD-r²SCAN's missed by 0.13, HISS's by 0.18 and r²SCAN's by 0.28. Differences within a host missed by 0.14 eV, which is 90% of their mean size, though those over 0.2 eV had the right sign in 93% of pairs. The only three in oxides (Ga₂O₃ and ZnO) were all about 0.4 eV too shallow (34 to 71% of their depth). HSE06's gaps of GaN and AlN are 8% too narrow, and the other hybrids' 5 to 16% too wide. Oxides' gaps may be further off.", "relaxation_energies": "Missed. 20 were too large by 0.17 eV on average (53% of the measured mean), as an offset and not a factor, and the other hybrids' were larger still. In GaN about 0.07 eV of that comes from how the measured ones are defined. Changes within a host were good to 28%, and those over 0.1 eV had the right sign in 96% of pairs. Ten phonon energies were 37% too low, largely as they leave out the ions beyond the cell.", "light": "Missed. All 16 energies were too low, by 0.45 eV on average (17%; DD-r²SCAN's missed by 12% and HISS's by 11%) and by up to 1.3 in ZnO, though changes over 0.2 eV within a host all had the right sign. Ten widths in GaN were within 11% on average, but their order was unreliable.", "cross_sections": "Missed badly. 30 of 44 got a value. The 16 that release under three times their relaxation energy were off by a median factor of 10, and by up to 10⁵. The other 14 were off by a median factor of about 6,000, and by up to 10¹⁰ or more, nearly all too low, as were all 7 at attractive centres.", "barriers": "Missed. The cross-sections' own had a value for only 11, which missed by 0.02 eV on average, or as much as their size. Of the 16 classical barriers on the curves, 8 were under 0.1 eV, and the rest were 0.12 to 2.3 eV. So a high barrier or a small cross-section here doesn't show that the real capture is slow."}, "known_error": "A random sample, of 69 levels of 25 defects, was repeated in HSE06 in a cell about twice as large, at one k-point. In gaps over 2 eV the levels moved by 0.3% of the gap on average, the relaxation energies by 1.5% of their mean and the barriers by 5% of theirs. In narrower gaps those were 1.3%, 7% and 27%, the last mostly in a few cases. Cross-sections typically moved under twofold, but at worst by over 10⁵ (in Ge). By the later, fuller set of those repeats, about one in nine distances between the minima, and one in seven Huang–Rhys factors, moved by 10% or more. Searching 26 crossings in all coordinates changed their barriers by about 20% of their mean, and lowered 5 by over 0.1 eV. In a small cell, VASP's HSE06 repeated 172 sums of the two relaxation energies to 0.3% of their mean in the wider gaps, and to 0.5% in the narrower. In one more it ended in another electronic state, and was 55% higher. A barrier that rests on an extended curve is rough. Searching 61 defects again, with three times the random moves, found a lower state at 7 of their 183 stable charges (4%).", "definitions": "Q is the mass-weighted distance along the straight line from the higher charge's minimum (x = 0) to the lower's (x = 1). A charge's relaxation energy is its energy at the other's structure above its own minimum. Its phonon energy is from the cell's curvature along Q about that minimum, and its Huang–Rhys factor counts the phonons in its relaxation. A barrier on the curves is the least classical energy at which the two states meet, with the carrier at its band's edge. Tunnelling or a crossing off the line can make a real activation energy far lower, and a repulsive centre's field adds to it. Marcus's is (released − λ)²/4λ, for the mean relaxation energy λ, where the two are within twofold. A capture is inverted if it releases more than the final charge's relaxation energy. Light's energies are vertical ones, between the level and that band's edge. They're given where they lie in the gap and both charges keep the carrier on the defect, and don't show that it glows. A width is at half height, for a Gaussian. It takes one vibration along the line for all those in the cell, and so is narrower than they would give wherever soft and stiff ones both take part. A cross-section is for direct capture by many phonons alone, into one final structure, and is the coefficient over √(3kT/m), with the density-of-states mass. It leaves out capture through excited or hydrogen-like states, other vibrations, Auger capture and light, so a real one can be far larger. The carrier is taken to be in its band, though many oxides trap holes by themselves. A host's atom between the sites, with an empty site beside it, has sometimes just swung aside by about 1 Å, with its bonds whole. A small v is a vacancy.", "notes_with_values_in_HSE06_unless_they_name_another_method": ["Some of these results are doubtful; see the notes after them."], "band_gap_eV": {"HSE06": 3.02, "DD-r²SCAN": 4.08, "HISS": 4.04, "r²SCAN": 1.79}, "level_above_valence_band_eV": {"HSE06": 0.35, "DD-r²SCAN": 0.93, "HISS": 0.94, "r²SCAN": -0.6}, "distance_between_the_minima_u½Å": {"HSE06": 3.63, "DD-r²SCAN": 4.33, "HISS": 4.82, "r²SCAN": 3.23}, "longest_move_of_an_atom_Å": {"HSE06": 0.28, "DD-r²SCAN": 0.4, "HISS": 0.45, "r²SCAN": 0.21}, "part_of_each_relaxation_energy_from_ions_beyond_the_cell_eV": 0.26, "states": [{"charge": 3, "net_spin_μB": 1, "structure_in_HSE06": "One O lies between the sites, with 1 N at 1.34 Å, 1 In at 2.17 Å, 1 Ga at 2.24 Å and 2 O at 2.70 to 2.71 Å. One Ga lies 0.56 Å from a 5-fold site of Zn, with 4 O at 1.80 to 2.24 Å and 1 N at 1.91 Å. One N lies 0.70 Å from a 4-fold site of O, with 1 O at 1.34 Å and 2 Ga at 1.91 to 2.12 Å. A 4-fold site of O is empty, 1.04 Å from the O, 2.49 Å from the Ga and 2.29 Å from the N.", "relaxation_is_a_rough_one_from_an_extended_curve_in": "HSE06, DD-r²SCAN and r²SCAN", "relaxation_energy_eV": {"HSE06": 1.39, "DD-r²SCAN": 1.56, "HISS": 1.65, "r²SCAN": 1.24}, "phonon_energy_meV": {"HSE06": 28, "DD-r²SCAN": 25, "HISS": 23, "r²SCAN": 28}, "Huang_Rhys_factor": {"HSE06": 44.0, "DD-r²SCAN": 56.0, "HISS": 64.0, "r²SCAN": 38.0}}, {"charge": 2, "net_spin_μB": 0, "structure_in_HSE06": "One O lies between the sites, with 1 N at 1.53 Å, 1 Ga at 2.00 Å and 1 In at 2.13 Å. One Ga lies 0.38 Å from a 5-fold site of Zn, with 4 O at 1.82 to 2.00 Å and 1 N at 1.91 Å. One N lies 0.45 Å from a 4-fold site of O, with 1 O at 1.53 Å and 3 Ga at 1.91 to 2.00 Å. A 4-fold site of O is empty, 1.04 Å from the O, 2.35 Å from the Ga and 2.53 Å from the N.", "relaxation_energy_eV": {"HSE06": 1.68, "DD-r²SCAN": 2.0, "HISS": 2.15, "r²SCAN": 1.38}, "phonon_energy_meV": {"HSE06": 34, "DD-r²SCAN": 35, "HISS": 36, "r²SCAN": 31}, "Huang_Rhys_factor": {"HSE06": 46.0, "DD-r²SCAN": 53.0, "HISS": 57.0, "r²SCAN": 40.0}}], "electron_capture": {"reaction": "Ga_Zn–N_O(+3) + e⁻ → Ga_Zn–N_O(+2)", "centre": "attractive", "energy_released_eV": {"HSE06": 2.67, "DD-r²SCAN": 3.15, "HISS": 3.11, "r²SCAN": 2.39}, "Marcus's_barrier_eV": {"HSE06": 0.21, "DD-r²SCAN": 0.26, "HISS": 0.19, "r²SCAN": 0.22}, "emitted_light_eV": {"HSE06": 0.99, "DD-r²SCAN": 1.15, "HISS": 0.96, "r²SCAN": 1.01}, "its_width_at_0_K_eV": {"HSE06": 0.56, "DD-r²SCAN": 0.56, "HISS": 0.55, "r²SCAN": 0.54}, "doubts_on_the_cross_section": "An attractive centre often captures much faster through its hydrogen-like states.", "direct_multiphonon_cross_section_at_300_K_cm²": {"HSE06": 5.5e-16, "DD-r²SCAN": 1.9e-16, "HISS": 9.8e-16, "r²SCAN": 2.2e-16}, "its_range_among_the_hybrids_in_decades": 0.7, "in_HSE06": {"coupling_eV_per_u½Å": 0.057, "coupling_taken_at": "Ga_Zn–N_O(+3)", "Sommerfeld_factor_at_300_K": 21.0, "coefficient_at_300_K_cm³_per_s": 1.3e-08, "cross_section_cm²": {"150 K": 1.8e-16, "450 K": 1.2e-15}, "its_activation_energy_near_300_K_eV": 0.05}}, "hole_capture": {"reaction": "Ga_Zn–N_O(+2) + h⁺ → Ga_Zn–N_O(+3)", "centre": "repulsive", "energy_released_eV": {"HSE06": 0.35, "DD-r²SCAN": 0.93, "HISS": 0.94, "r²SCAN": -0.6}, "barrier_rests_on_an_extended_curve_in": "DD-r²SCAN and r²SCAN", "barrier_on_the_curves_eV": {"DD-r²SCAN": 0.09}, "Marcus's_barrier_eV": {"HSE06": 0.23, "DD-r²SCAN": 0.1, "HISS": 0.12, "r²SCAN": 0.69}, "absorbed_light_that_frees_the_carrier_eV": {"HSE06": 2.03, "DD-r²SCAN": 2.93, "HISS": 3.08, "r²SCAN": 0.78}, "doubts_on_the_cross_section": "A point charge overstates the repulsion of so heavy or weakly screened a carrier.", "direct_multiphonon_cross_section_at_300_K_cm²": {"HSE06": "under 1e-24", "DD-r²SCAN": 4e-22, "HISS": 1.5e-22, "r²SCAN": "under 1e-24"}, "in_HSE06": {"coupling_eV_per_u½Å": 0.011, "coupling_taken_at": "Ga_Zn–N_O(+3)", "Sommerfeld_factor_at_300_K": 1.3e-06}}, "agreement_between_methods": {"the_level_lies": {"in the gap's lower half": "HSE06, DD-r²SCAN and HISS", "outside the gap": "r²SCAN"}, "the_lower_barrier_on_the_curves_is": {"the electron's": "HSE06 and r²SCAN", "the hole's": "DD-r²SCAN", "neither, within 0.05 eV or both too high": "HISS"}, "the_electron's_capture_is": {"inverted": "HSE06, DD-r²SCAN, HISS and r²SCAN"}, "the_hole's_capture_is": {"not inverted": "HSE06, DD-r²SCAN, HISS and r²SCAN"}, "range_of_λ_among_the_hybrids_as_percent_of_its_mean": 21}, "atoms_in_HSE06": {"orbital_that_takes_the_carrier": "By Löwdin's projections at x = 0.5 and one k-point, which can make like atoms differ, it has 37% on O1 (mostly p) and 36% on N1 (mostly p), and 2% on the half of the atoms that is furthest from the defect.", "bonds_and_near_distances_that_change_most_Å_from_+3_to_+2": ["Ga3–N1 2.412 → 2.001", "O1–Ga1 2.239 → 2.001", "O1–N1 1.336 → 1.531", "Ga3–O8 2.055 → 2.202", "Ga2–N1 2.118 → 2.003", "O4–Ga1 1.886 → 1.958"], "columns": "atom | place at x = 0, in Å from the defect's middle | move to x = 1, in Å | moments at x = 0 and 1, in μB | Bader charges likewise", "nearest_atoms": ["Ga1 | 0.71 0.38 1.28 | -0.11 -0.08 -0.13 | 0.02 0.00 | 1.93 1.96", "N1 | -0.87 -0.41 0.56 | -0.13 -0.22 0.12 | 0.43 0.00 | -0.62 -0.99", "O1 | -0.31 -0.18 -0.64 | 0.06 -0.03 0.05 | 0.38 0.00 | -0.70 -0.93", "O2 | 2.18 -0.60 0.93 | -0.01 -0.02 0.09 | 0.00 0.00 | -1.34 -1.35", "O3 | 0.63 2.13 0.89 | -0.04 -0.02 0.08 | 0.00 0.00 | -1.34 -1.35", "O4 | 0.65 0.33 3.16 | -0.03 -0.02 -0.05 | 0.00 0.00 | -1.35 -1.35", "Ga2 | -2.87 0.27 0.72 | 0.07 -0.02 0.02 | 0.03 0.00 | 1.94 1.94", "In1 | -1.34 -0.79 -2.45 | 0.04 0.00 0.11 | 0.01 0.00 | 1.99 1.99", "In2 | 2.24 -0.80 -2.25 | -0.02 -0.01 0.01 | 0.00 0.00 | 1.96 1.95", "In3 | 0.47 2.31 -2.30 | -0.02 -0.03 0.03 | 0.00 0.00 | 1.95 1.95", "Ga3 | -1.18 -2.79 0.79 | 0.03 0.17 -0.03 | 0.04 0.00 | 1.94 1.94", "O5 | 2.03 1.13 -3.07 | 0.00 0.00 0.01 | 0.00 0.00 | -1.28 -1.28", "O6 | -2.92 0.21 -1.19 | 0.00 0.01 0.01 | 0.01 0.00 | -1.32 -1.33", "O7 | -1.25 -2.68 -1.09 | 0.01 -0.05 -0.08 | 0.02 0.00 | -1.31 -1.33", "O8 | -1.19 -2.51 2.82 | 0.00 -0.03 0.13 | 0.02 0.00 | -1.31 -1.33"]}, "curves_in_HSE06": {"columns": "x | Q in u½Å | the cell's energy in eV above its own minimum, of Ga_Zn–N_O(+3) | of Ga_Zn–N_O(+2). Brackets mark a point that the curve leaves out, as one charge's electrons are changing their state there or before it, and a dash one that wasn't obtained.", "points": ["-1.37 | -4.98 | 2.592 | –", "-1.02 | -3.70 | 1.406 | (4.624)", "-0.68 | -2.47 | 0.611 | (3.542)", "-0.34 | -1.25 | 0.151 | 2.431", "0.00 | 0.00 | 0.000 | 1.420", "0.25 | 0.91 | 0.076 | 0.835", "0.50 | 1.82 | 0.295 | 0.391", "0.75 | 2.73 | 0.638 | 0.104", "1.00 | 3.63 | (0.967) | 0.000", "1.30 | 4.71 | (1.128) | 0.171", "1.54 | 5.61 | (1.573) | 0.634", "1.78 | 6.47 | (2.359) | 1.439", "2.01 | 7.30 | (3.548) | 2.646"]}, "host_crystal": {"primitive_cell_Å": ["6.6346 0.0248 0.0275", "-1.6479 2.8543 0.0000", "1.6985 0.9806 8.6074"], "supercell_matrix": [[-2, -3, 1], [0, 3, -1], [-1, -3, -1]], "nearest_image_Å": 13.2, "means_over_directions_in_r²SCAN": {"optical_permittivity": 4.05, "static_permittivity": 11.9, "mean_longitudinal_optical_phonon_meV": 70}, "masses_of_one_band_and_valley_in_HSE06": {"electron": {"density_of_states": 0.25, "harmonic_mean": 0.25}, "hole": {"density_of_states": 2.1, "harmonic_mean": 1.7}}}, "notes_on_the_results": {"notes_with_values_in_HSE06_unless_they_name_another_method": ["This Ga_Zn–N_O(+3) lies 0.11 eV above the lowest that was found at that charge, which lies on site 4 of O's 4 kinds (3 In and 1 Zn at a mean 2.12 Å in the crystal). The level between the two charges' lowest states, which needs a change of site, is at 0.46 eV from the valence band's edge.", "Ga_Zn–N_O(+3) is never the lowest charge (a negative U), by at least 0.32 eV: +4 and +1 are equal at 0.47 eV from the valence band's edge, though their lowest states and its own aren't all on one kind of site.", "Ga_Zn–N_O(+2) is never the lowest charge (a negative U), by at least 0.31 eV: +4 and +1 are equal at 0.47 eV from the valence band's edge, though their lowest states and its own aren't all on one kind of site.", "In the search for starts this pair at +3 and +2 lay above its separated parts at every Fermi level, so there it isn't bound, and would last only while they can't move.", "In r²SCAN the level lies outside the gap, so one of the two charges would give up its carrier to a band."]}, "run_times": ["HSE06 relaxation and search for lower electronic states in our DFT code, 4 runs (168 atoms): 23 to 64 s each on one H100.", "HSE06 in our DFT code: both charges' relaxations, the points of both curves, and the searches for lower electronic states (168 atoms): 243 s on one H100.", "HSE06 relaxation of the perfect supercell, and band edges in the primitive cell, in our DFT code (168 atoms): 20 s on one H200.", "HSE06 electron–phonon couplings with the band edges in our DFT code (168 atoms): 117 s on one H100.", "DD-r²SCAN in our DFT code: both charges' relaxations, the points of both curves, and the searches for lower electronic states (168 atoms): 303 s on one H100.", "DD-r²SCAN relaxation of the perfect supercell, and band edges in the primitive cell, in our DFT code (168 atoms): 27 s on one H200.", "HISS in our DFT code: both charges' relaxations, the points of both curves, and the searches for lower electronic states (168 atoms): 325 s on one H100.", "HISS relaxation of the perfect supercell, and band edges in the primitive cell, in our DFT code (168 atoms): 41 s on one H200.", "r²SCAN in our DFT code: both charges' relaxations, the points of both curves, and the searches for lower electronic states (168 atoms): 941 s on 32 vCPUs (Intel Xeon 6975P-C).", "r²SCAN relaxation of the perfect supercell, and band edges in the primitive cell, in our DFT code (168 atoms): 18 s on 32 vCPUs (AMD EPYC)."]}